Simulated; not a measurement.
{"formula": "Pb5Zr3Ti2O15", "space_group": "Cmm2", "property": "piezoelectric response", "method": {"name": "r²SCAN, from the Berry phases and stresses of strained cells, the Born charges and the vibrations at Γ, at 0 K", "program": "dft", "known_error": "In our tests of r²SCAN on three crystals like wurtzite, d₃₃ was 2 to 20% from the measured one, and a soft crystal's coefficients, or those whose electrons' and atoms' parts largely cancel, can be much further off."}, "notes": ["The values leave out spin–orbit coupling.", "The remaining notes are on the crystal's structure and ground state.", "The gap in r²SCAN is typically 20 to 30% too narrow, by our tests."], "caution": "Some of these results are doubtful; see the notes after them.", "structure": {"cell": {"a": 5.692, "b": 28.484, "c": 4.302}, "sites": [["Pb", "2a", 0, 0, 0], ["Pb", "4e", 0, 0.2032, 0.0131], ["Pb", "4e", 0, 0.3966, 0.0047], ["Zr", "2b", 0, 0.5, 0.5668], ["Zr", "4e", 0, 0.1037, 0.5698], ["Ti", "4e", 0, 0.2977, 0.5634], ["O", "2b", 0, 0.5, 0.1096], ["O", "4c", 0.25, 0.25, 0.6586], ["O", "4e", 0, 0.1043, 0.1116], ["O", "4e", 0, 0.2967, 0.1571], ["O", "8f", 0.2369, 0.3457, 0.6532], ["O", "8f", 0.2477, 0.0516, 0.6505]], "relaxed_in": "r²SCAN", "starting_structure": "a calculated one from the Alexandria database"}, "values": {"largest_longitudinal_e_C_per_m2": null, "largest_longitudinal_d_pC_per_N": null, "largest_shear_d_pC_per_N": null, "size_of_hydrostatic_d_pC_per_N": null, "largest_longitudinal_g_mV_m_per_N": null, "largest_thickness_coupling_k2_percent": null, "largest_shear_thickness_coupling_k2_percent": null, "largest_clamped_film_e31f_C_per_m2": null, "largest_harvesting_figure_GPa": null, "e_C_per_m2": null, "d_pC_per_N": null}, "ground_state": {"method": "r²SCAN", "program": "dft", "energy_above_hull_meV_per_atom": 31, "magnetic_order": "none"}, "notes_on_the_results": {"notes": ["No reliable coefficients were found. A vibration at Γ is imaginary, at 48i cm⁻¹, so in r²SCAN the crystal would distort, unless zero-point motion or heat holds it. The response to a strain is given only at a minimum. That vibration's kinetic energy is 57% Pb and 38% O. Moving the atoms along the vibration at 48i cm⁻¹ would lower the space group to Cm."]}, "run_times": {"this_property": ["r²SCAN DFPT Γ-point phonons, permittivity and Born charges with their ground state (25 atoms, 30 k-points, further k-points of its own for the field's response): 2.6 min on 16 vCPUs (AMD EPYC)."]}}